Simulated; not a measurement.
{"formula": "Ba2MgGa", "space_group": "Cmcm", "property": "magnetic moments under pressure", "method": {"name": "r²SCAN, from cells of slightly less and more volume with the shape and atoms relaxed, at 0 K", "program": "dft", "known_error": "In our tests of r²SCAN on three strongly magnetic metals, the net moment's fall with pressure was within 12% of the measured one in two of them, but three times too small in YFe₂, and in 29 crystals whose d ln m/d ln V was 1 or more, another meta-GGA found no magnetic order in half, and typically differed by a factor of two in the rest."}, "caution": "The crystal's structure or ground state is in some doubt; see the notes after the results.", "structure": {"cell": {"a": 10.593, "b": 8.633, "c": 6.153}, "sites": [["Ba", "8g", 0.1703, 0.3608, 0.25], ["Mg", "4a", 0, 0, 0], ["Ga", "4c", 0, 0.7223, 0.25]], "relaxed_in": "r²SCAN", "starting_structure": "a calculated one from the Alexandria database"}, "values": {"log_moment_slope_with_log_volume": 1.69, "hydrostatic_bulk_modulus_GPa": 23.3}, "ground_state": {"method": "r²SCAN", "program": "dft", "energy_above_hull_meV_per_atom": 0, "magnetic_order": "ferromagnetic"}, "notes_on_the_results": {"notes": ["With 2% less and more volume (steps of 0.02 in ln V), and the shape and atoms relaxed, in the same magnetic order, the pressure changes by +0.48 and −0.45 GPa, which is a bulk modulus of 23.3 GPa. Each 1% of volume changes a by 0.32%, b by 0.30% and c by 0.38%.", "The integral of the spin density's size, which is 0.19 μB per atom, changes by −3.49% when squeezed and by +3.28% when stretched, so d ln m/d ln V is 1.69. The net moment changes by −0.024 and +0.023 μB per formula unit.", "The remaining notes are on the crystal's structure and ground state.", "DFT often gives a metal weak moments that the real one lacks, so this one's may not be real."]}, "run_times": {"this_property": ["r²SCAN relaxation in a fixed cell, 6 runs (8 atoms, 336 k-points, spin-polarised): from 21 s (1 step) to 43 s (3 steps) on 16 vCPUs, summing to 3.1 min."]}}